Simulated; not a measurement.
{"material": "amorphous SiO₂/largely crystalline HfO₂ with an oxide layer of 75% Al and 25% P", "family": "dipole layers between amorphous silica and largely crystalline hafnia", "design": {"dopant": "Al", "codopant": "P", "share": 25}, "added_cations_1e14_per_cm2": {"Al": 5.44, "P": 1.81}, "method": "Learned potentials made this structure. NEP89 quenched the two films, and PET-MAD relaxed them, and then, with every mass set to 25 u, melted the middle of the stack at 5000 K, held it at 3200 K for 4.5 ps, cooled it to 1400 K in 9 ps and then to 100 K, and relaxed it. r²SCAN at 500 eV (PAW, Γ point, dipole correction) then relaxed it for up to 12 steps, towards 0.12 eV/Å. Atoms tagged 0 stayed where the potentials put them, and those tagged 2 moved as one body. The undoped stacks' and crystalline oxides' values were calculated beforehand in the DFT code, with the same PAW files. A threshold shift is the vacuum step of a blank, which is the same stack with a layer of HfO₂, less this stack's. In trials with P alone, no chain of bonds joined the silica to the hafnia in 3 of 16 cells. The shift of such a cell is that of two separate faces with the oxide between them, and not of a bonded gate stack.", "check_against_measurements": "This method missed its check: for six elements, differences between mean shifts were 0.32 V off, where 0.25 was allowed and predicting no change gives 0.44. That supports a large change's direction, and not its size. The other quantities are unchecked. Measured with Al alone, in other stacks: +40 mV for each 10¹⁴/cm² (Suarez-Segovia et al., IEEE Electron Device Letters), and +0.12 V for 0.56 nm of its oxide (Zheng et al., IEEE Transactions on Electron Devices, 2022). No measured shift was compared for P.", "limits": "There is no silicon channel, gate metal or fixed charge, and the layer was put at the interface by hand. The potentials have no explicit long-range electrostatics. PET-MAD's energies favour large dipoles more than r²SCAN's do, so it probably exaggerates differences between layers. The slab's free faces can set its gap. The melt's height is fixed by an assumed volume for each oxide, which the added thickness mostly repeats.", "note": "This is one small glass. Its step scatters from glass to glass by 0.6 to 1.2 V, depending on the layer, so only the mean of many is a prediction. A state's shares are as the DFT code divides it among the atoms, and another division would give other shares.", "zero_of_the_shifts": "The blank only adds HfO₂ to HfO₂, which should shift nothing, yet its vacuum step lies 0.26 ± 0.05 V from that of the stack with no layer, for an unknown cause. So the zero of these shifts is unsure by about that much, and those from the blank were mostly more negative than the measured ones.", "threshold_shift_of_all_cells_V": {"mean": 0.041, "standard_error": 0.094, "cells": 127, "mean_from_the_stack_with_no_layer": 0.302}, "r2SCAN": {"vacuum_step_hafnia_less_silica_eV": -1.149, "slab_gap_eV": 4.164, "highest_filled_state_shares": {"O": 0.95, "Si": 0.0, "Hf": 0.05, "P": 0.0, "Al": 0.0}, "lowest_empty_state_shares": {"O": 0.41, "Si": 0.0, "Hf": 0.59, "P": 0.0, "Al": 0.0}, "threshold_shift_V": 0.004, "largest_force_left_eV_per_angstrom": 0.048, "dopants": {"Al": {"effective_coordination_number": 4.06, "oxygen_bond_angstrom": 1.779, "share_of_its_oxygens_on_Si": 0.28, "share_of_its_oxygens_on_Hf": 0.72}, "P": {"effective_coordination_number": 3.97, "oxygen_bond_angstrom": 1.533, "share_of_its_oxygens_on_Si": 0.0, "share_of_its_oxygens_on_Hf": 0.88}}, "Si_O_Si_bridges": 45, "oxygens_on_one_Si": 6, "O_O_bonds": 0}, "structure_from_the_learned_potentials": {"cell_angstrom": [10.5, 10.5, 29.0], "elements": "O O O O O O O O O Si O O Si Si O Si Si Si O O O O O O O Si O O O O O Si O O O O O O O O O O Si Si Si O Si O O O Si O O O Si Si O O Si Si Si O Si O Si Si O O Si O Si Si O Hf O O Hf Hf Hf O O Hf Hf O O O O Hf O O O O Hf Hf Hf Hf Hf O O O O Hf Hf O O O Hf O Hf O O O Hf Hf O O Hf O O Hf O Hf O O O Hf Hf O O O O O O Hf O O O O O O O O O O P Al Al O O O O O O Al O Al Al P O Al O O O O O O", "tags": "0110111011010100010100100010011100100001110011011111110100010000010011112111221212211112112211111122211222221222112122222212122111112212221211111111111111111111111111", "positions_angstrom": [[2.528, 2.356, 7.826], [2.724, 8.094, 10.982], [9.886, 0.678, 10.604], [9.384, 2.866, 5.553], [2.504, 2.527, 12.58], [10.188, 4.8, 12.447], [10.036, 10.001, 13.04], [5.701, 1.542, 8.211], [4.082, 1.988, 10.393], [1.549, 7.649, 9.982], [9.777, 0.232, 5.822], [0.907, 6.306, 10.606], [1.121, 2.605, 8.6], [9.579, 0.808, 12.202], [4.651, 5.591, 5.283], [5.046, 5.304, 8.437], [5.757, 1.38, 6.598], [9.696, 9.762, 9.849], [10.267, 6.33, 7.638], [8.089, 1.254, 12.54], [6.161, 8.542, 7.94], [0.676, 4.146, 8.443], [1.944, 8.709, 13.544], [8.3, 8.687, 6.271], [2.06, 7.514, 8.424], [2.782, 2.344, 6.207], [2.542, 0.143, 11.633], [6.246, 7.569, 5.497], [6.214, 5.723, 7.405], [8.378, 9.237, 10.602], [0.466, 8.829, 10.124], [9.993, 5.773, 11.222], [2.756, 3.814, 5.519], [6.211, 10.37, 6.124], [6.713, 1.954, 10.421], [10.495, 1.789, 7.758], [9.468, 9.701, 8.277], [2.093, 6.323, 6.114], [4.251, 1.66, 5.985], [5.339, 9.058, 10.396], [1.494, 2.17, 10.123], [7.073, 7.127, 10.081], [6.706, 8.83, 6.443], [8.045, 3.649, 6.139], [2.801, 9.141, 12.2], [6.057, 3.042, 12.655], [3.29, 5.213, 6.102], [6.836, 8.359, 12.445], [10.482, 2.014, 12.767], [4.73, 6.667, 9.266], [2.683, 1.716, 11.146], [5.435, 4.004, 9.306], [5.729, 0.384, 12.317], [9.075, 6.988, 11.819], [1.117, 7.121, 7.152], [6.636, 1.711, 12.014], [1.428, 1.684, 5.558], [7.371, 4.934, 5.311], [9.78, 4.975, 8.404], [1.288, 2.287, 13.636], [6.162, 5.963, 5.8], [6.855, 2.518, 6.162], [9.676, 9.382, 6.706], [8.59, 4.231, 7.579], [10.389, 1.69, 6.126], [5.81, 7.878, 9.372], [3.717, 4.89, 7.632], [0.492, 8.458, 6.461], [5.602, 9.323, 11.991], [9.236, 5.166, 9.911], [5.432, 2.399, 9.555], [7.867, 7.873, 11.278], [3.585, 9.127, 23.717], [3.344, 9.336, 17.483], [9.652, 0.458, 15.792], [1.666, 5.552, 17.753], [1.836, 2.726, 23.287], [1.837, 7.975, 23.284], [1.992, 1.617, 19.608], [7.088, 6.686, 23.653], [6.632, 2.743, 19.719], [3.585, 5.311, 22.186], [5.336, 7.974, 23.285], [2.275, 0.7, 17.711], [7.587, 6.646, 15.639], [2.44, 6.163, 14.895], [5.103, 4.726, 17.586], [0.09, 0.062, 22.186], [3.783, 2.74, 19.618], [3.578, 5.456, 20.077], [0.084, 3.877, 23.71], [5.335, 9.442, 21.897], [5.669, 6.425, 16.392], [5.297, 1.181, 19.462], [5.853, 8.415, 19.678], [0.312, 9.603, 14.8], [5.256, 4.34, 19.551], [7.741, 7.919, 19.701], [0.087, 6.687, 23.653], [3.587, 1.437, 23.659], [1.837, 4.19, 21.895], [9.301, 9.253, 19.598], [1.679, 4.83, 15.984], [8.838, 9.445, 21.893], [1.838, 1.464, 21.705], [8.839, 6.716, 21.699], [8.836, 2.724, 23.28], [0.087, 9.129, 23.711], [8.844, 2.648, 19.453], [7.083, 3.875, 23.706], [5.333, 1.462, 21.699], [7.087, 1.435, 23.65], [8.869, 6.095, 19.427], [1.808, 6.509, 19.51], [5.336, 6.713, 21.702], [6.958, 5.388, 20.12], [5.334, 2.725, 23.28], [8.836, 4.194, 21.892], [8.842, 1.466, 21.697], [0.086, 5.31, 22.185], [1.839, 6.712, 21.702], [7.086, 0.059, 22.184], [0.15, 0.12, 20.088], [3.586, 3.878, 23.713], [9.666, 8.023, 15.311], [7.085, 5.311, 22.185], [3.586, 0.06, 22.19], [0.346, 2.645, 19.373], [3.56, 0.198, 20.114], [5.742, 2.339, 15.231], [1.852, 8.892, 16.049], [0.0, 7.767, 19.505], [1.839, 9.439, 21.893], [8.838, 7.977, 23.281], [6.924, 10.352, 20.074], [3.586, 6.686, 23.657], [0.086, 1.436, 23.657], [5.334, 4.192, 21.89], [2.907, 8.083, 18.898], [7.087, 9.127, 23.71], [5.747, 7.14, 18.216], [3.037, 3.164, 16.135], [0.118, 5.377, 20.14], [7.198, 0.087, 16.189], [8.557, 0.314, 16.854], [2.736, 1.372, 16.11], [5.649, 0.891, 16.19], [9.22, 6.74, 17.479], [4.061, 0.214, 15.868], [1.622, 1.075, 14.717], [5.201, 1.945, 17.556], [8.709, 4.296, 18.568], [8.132, 3.845, 14.394], [4.857, 3.42, 16.385], [0.756, 3.54, 14.571], [6.458, 3.613, 14.229], [2.816, 7.854, 14.938], [9.088, 6.756, 15.981], [8.919, 9.576, 17.674], [9.676, 4.353, 14.025], [5.422, 4.786, 15.158], [4.282, 8.881, 12.833], [9.994, 5.582, 15.404], [8.52, 1.514, 17.805], [5.186, 9.801, 18.29], [4.288, 7.858, 15.956]]}, "structure_after_r2SCAN": {"cell_angstrom": [10.5, 10.5, 29.0], "elements": "O O O O O O O O O Si O O Si Si O Si Si Si O O O O O O O Si O O O O O Si O O O O O O O O O O Si Si Si O Si O O O Si O O O Si Si O O Si Si Si O Si O Si Si O O Si O Si Si O Hf O O Hf Hf Hf O O Hf Hf O O O O Hf O O O O Hf Hf Hf Hf Hf O O O O Hf Hf O O O Hf O Hf O O O Hf Hf O O Hf O O Hf O Hf O O O Hf Hf O O O O O O Hf O O O O O O O O O O P Al Al O O O O O O Al O Al Al P O Al O O O O O O", "tags": "0110111011010100010100100010011100100001110011011111110100010000010011112111221212211112112211111122211222221222112122222212122111112212221211111111111111111111111111", "positions_angstrom": [[2.528, 2.356, 7.826], [2.822, 8.166, 10.929], [9.943, 0.758, 10.553], [9.384, 2.866, 5.553], [2.671, 2.654, 12.503], [10.391, 4.85, 12.406], [10.237, 10.095, 12.979], [5.701, 1.542, 8.211], [4.185, 2.012, 10.373], [1.607, 7.726, 9.974], [9.777, 0.232, 5.822], [0.948, 6.397, 10.581], [1.121, 2.605, 8.6], [9.744, 0.9, 12.171], [4.651, 5.591, 5.283], [5.046, 5.304, 8.437], [5.757, 1.38, 6.598], [9.756, 9.821, 9.84], [10.267, 6.33, 7.638], [8.257, 1.357, 12.518], [6.161, 8.542, 7.94], [0.676, 4.146, 8.443], [2.078, 8.791, 13.473], [8.3, 8.687, 6.271], [2.06, 7.514, 8.424], [2.782, 2.344, 6.207], [2.635, 0.225, 11.594], [6.246, 7.569, 5.497], [6.214, 5.723, 7.405], [8.479, 9.268, 10.636], [0.564, 8.939, 10.102], [10.068, 5.813, 11.205], [2.756, 3.814, 5.519], [6.211, 10.37, 6.124], [6.839, 1.978, 10.358], [10.495, 1.789, 7.758], [9.468, 9.701, 8.277], [2.093, 6.323, 6.114], [4.251, 1.66, 5.985], [5.422, 9.098, 10.394], [1.556, 2.214, 10.116], [7.143, 7.172, 10.078], [6.706, 8.83, 6.443], [8.045, 3.649, 6.139], [2.91, 9.226, 12.134], [6.268, 3.164, 12.544], [3.29, 5.213, 6.102], [6.918, 8.404, 12.448], [10.674, 2.094, 12.727], [4.775, 6.668, 9.288], [2.78, 1.79, 11.105], [5.49, 4.021, 9.296], [5.903, 0.462, 12.287], [9.123, 6.988, 11.831], [1.117, 7.121, 7.152], [6.81, 1.792, 11.962], [1.428, 1.684, 5.558], [7.371, 4.934, 5.311], [9.78, 4.975, 8.404], [1.48, 2.408, 13.58], [6.162, 5.963, 5.8], [6.855, 2.518, 6.162], [9.676, 9.382, 6.706], [8.59, 4.231, 7.579], [10.389, 1.69, 6.126], [5.853, 7.886, 9.383], [3.717, 4.89, 7.632], [0.492, 8.458, 6.461], [5.724, 9.405, 11.976], [9.281, 5.18, 9.923], [5.523, 2.42, 9.543], [7.943, 7.903, 11.281], [3.988, 9.37, 23.581], [3.697, 9.531, 17.355], [9.968, 0.699, 15.654], [2.062, 5.772, 17.606], [2.239, 2.97, 23.151], [2.239, 8.219, 23.148], [2.393, 1.848, 19.473], [7.491, 6.93, 23.517], [7.022, 2.968, 19.577], [3.988, 5.555, 22.05], [5.739, 8.218, 23.149], [2.628, 0.894, 17.589], [7.897, 6.796, 15.551], [2.742, 6.322, 14.773], [5.464, 4.913, 17.455], [0.492, 0.305, 22.05], [4.179, 2.969, 19.495], [3.974, 5.688, 19.942], [0.487, 4.12, 23.574], [5.738, 9.685, 21.761], [5.973, 6.595, 16.275], [5.691, 1.398, 19.324], [6.236, 8.624, 19.538], [0.594, 9.766, 14.727], [5.652, 4.567, 19.428], [8.12, 8.148, 19.573], [0.49, 6.931, 23.517], [3.99, 1.68, 23.523], [2.24, 4.434, 21.759], [9.69, 9.479, 19.468], [1.976, 5.002, 15.866], [9.241, 9.689, 21.757], [2.241, 1.708, 21.569], [9.242, 6.96, 21.563], [9.239, 2.968, 23.144], [0.49, 9.372, 23.575], [9.227, 2.869, 19.335], [7.486, 4.119, 23.57], [5.736, 1.706, 21.563], [7.49, 1.679, 23.514], [9.256, 6.322, 19.313], [2.203, 6.713, 19.377], [5.739, 6.957, 21.565], [7.352, 5.614, 19.987], [5.737, 2.969, 23.144], [9.238, 4.437, 21.756], [9.244, 1.709, 21.561], [0.488, 5.554, 22.049], [2.242, 6.956, 21.566], [7.489, 0.302, 22.048], [0.538, 0.34, 19.958], [3.989, 4.122, 23.576], [9.953, 8.188, 15.201], [7.488, 5.554, 22.049], [3.989, 0.304, 22.054], [0.737, 2.856, 19.254], [3.956, 0.426, 19.984], [6.012, 2.524, 15.1], [2.168, 9.074, 15.951], [0.385, 7.995, 19.363], [2.242, 9.683, 21.757], [9.24, 8.221, 23.145], [7.314, 10.585, 19.938], [3.989, 6.929, 23.521], [0.489, 1.68, 23.52], [5.736, 4.435, 21.754], [3.288, 8.295, 18.787], [7.49, 9.37, 23.574], [6.105, 7.33, 18.095], [3.339, 3.341, 16.022], [0.52, 5.608, 20.008], [7.531, 0.32, 16.096], [8.898, 0.551, 16.737], [3.057, 1.547, 15.981], [5.967, 1.088, 16.068], [9.555, 6.97, 17.376], [4.388, 0.4, 15.735], [1.9, 1.209, 14.634], [5.538, 2.148, 17.429], [9.122, 4.52, 18.458], [8.354, 4.019, 14.328], [5.16, 3.615, 16.265], [0.984, 3.661, 14.522], [6.695, 3.793, 14.092], [3.104, 8.02, 14.832], [9.392, 6.934, 15.886], [9.283, 9.812, 17.547], [9.915, 4.488, 14.01], [5.679, 4.982, 15.017], [4.385, 8.989, 12.807], [10.287, 5.743, 15.33], [8.883, 1.753, 17.681], [5.55, 10.001, 18.16], [4.582, 8.029, 15.856]]}, "run_times": ["melt and quench of 2 cells with the learned potential PET-MAD, 64 runs (166 atoms): 2,057 to 5,194 s each on 4 vCPUs (AMD EPYC, Intel Xeon).", "r²SCAN relaxation, 127 runs (166 atoms): 99 to 726 s each on 16 vCPUs (AMD EPYC, Intel Xeon).", "HSE06 single point, 4 runs (166 atoms): 439 to 823 s each on 16 vCPUs (AMD EPYC, Intel Xeon)."]}